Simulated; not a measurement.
{"material": "amorphous B₅₅C₃₃N₁₂ at 3.109 g/cm³", "nominal_atomic_percent": {"B": 55.0, "C": 33.0, "N": 12.0}, "how_its_cells_were_made": "Learned potentials (NEPs) cooled 6 melts of about 100 atoms (starting temperature 3900 to 4600 K) at 9.7 to 150 K/ps, at the stated density. Of several coolings of each, the amorphous one of lowest energy was annealed by the learned potential PET-MAD. The amorphous ones were 6 from NEP89. VASP, in r²SCAN+rVV10 without spin, then relaxed each glass's atoms at 0 K. Springs hindered gas molecules from forming while it was hot. The density is an input. So fast a quench leaves far more dangling bonds than a real film has, and the composition may really crystallise or unmix.", "cell": "Number 4 of 6. One cell's values scatter about the glass's.", "atoms_in_the_cell": {"B": 56, "C": 34, "N": 12}, "structure": {"method": "A learned potential's quench, last relaxed in r²SCAN+rVV10 by our DFT code.", "cubic_cell_side_angstrom": 8.578, "positions_angstrom": {"B": [[5.39, 1.54, 7.53], [6.26, 4.17, 1.38], [8.55, 8.51, 5.25], [5.76, 2.06, 2.8], [3.9, 7.08, 4.03], [6.35, 6.45, 2.53], [1.54, 2.71, 4.1], [2.37, 3.0, 1.69], [3.91, 3.19, 3.85], [3.86, 8.52, 6.57], [4.62, 3.9, 7.88], [1.09, 2.71, 7.98], [0.65, 3.46, 1.92], [0.27, 8.54, 7.82], [8.55, 5.08, 3.56], [6.38, 8.14, 6.49], [4.06, 2.64, 0.86], [7.66, 6.43, 4.9], [3.01, 3.33, 6.1], [3.8, 4.76, 3.17], [4.72, 1.19, 4.97], [8.45, 8.57, 0.86], [4.63, 7.08, 8.22], [2.54, 2.09, 0.11], [0.59, 2.62, 6.37], [2.39, 1.27, 4.14], [8.22, 6.13, 7.75], [0.03, 7.35, 2.98], [6.51, 8.45, 3.93], [5.6, 3.18, 5.7], [6.69, 6.28, 8.39], [3.93, 5.08, 1.35], [2.4, 4.91, 8.21], [2.21, 8.55, 5.16], [4.47, 7.12, 2.33], [1.32, 1.36, 5.38], [6.03, 0.39, 8.57], [5.39, 4.35, 3.71], [0.11, 1.2, 2.94], [2.16, 7.08, 7.64], [2.29, 4.74, 2.02], [6.79, 3.81, 7.77], [1.06, 2.1, 0.98], [4.4, 0.95, 0.37], [2.83, 7.74, 2.76], [0.64, 4.96, 7.0], [3.65, 5.84, 6.3], [8.09, 5.97, 0.89], [5.88, 0.52, 1.65], [3.4, 0.94, 2.71], [7.5, 3.2, 3.87], [7.84, 1.65, 6.01], [2.43, 0.71, 6.67], [7.92, 2.24, 0.64], [5.35, 6.18, 4.85], [1.62, 7.11, 1.49]], "C": [[2.55, 4.98, 4.19], [5.67, 4.71, 5.24], [6.33, 3.52, 2.84], [4.04, 6.55, 0.91], [0.45, 6.99, 5.53], [7.46, 3.62, 0.5], [3.62, 0.19, 4.19], [2.0, 3.88, 5.02], [4.79, 4.0, 0.78], [0.09, 4.48, 0.82], [2.25, 0.12, 1.62], [4.93, 5.94, 3.32], [6.29, 7.34, 5.14], [1.49, 5.41, 3.21], [6.79, 2.29, 5.01], [2.78, 0.54, 0.32], [0.7, 4.1, 5.74], [2.21, 2.24, 6.92], [1.06, 4.23, 8.28], [2.57, 6.2, 0.63], [0.84, 6.56, 6.93], [0.21, 2.73, 3.23], [1.53, 6.94, 3.35], [3.48, 4.53, 7.1], [2.96, 6.18, 4.96], [1.76, 7.11, 4.84], [2.78, 2.39, 3.1], [4.6, 1.5, 1.89], [7.03, 5.01, 5.67], [7.18, 5.16, 7.12], [8.09, 0.06, 3.71], [7.2, 0.93, 0.95], [7.83, 0.29, 6.65], [8.12, 4.43, 4.94]], "N": [[5.81, 7.91, 2.53], [5.97, 1.32, 4.13], [0.94, 0.81, 1.71], [6.6, 5.76, 1.22], [5.13, 0.58, 6.33], [5.69, 3.0, 7.22], [1.88, 8.52, 7.85], [0.15, 7.2, 1.44], [6.01, 7.53, 7.93], [3.7, 7.13, 7.08], [7.66, 6.22, 3.36], [4.24, 2.65, 5.19]]}}, "density": {"method": "It's an input.", "g_per_cm3": 3.11}, "pressure": {"method": "The static pressure at that density, in r²SCAN+rVV10 by our DFT code.", "known_error": "It was within 1.5 GPa of VASP's in 19 films. It depends on the quench, and isn't a prediction of a deposited film's stress.", "caution": "Some of these results are doubtful; see the notes after them.", "gpa": 26.5, "notes_on_the_results": {"caution": ["At this density the quenched network is strongly compressed, so the values below aren't those of a film that is free of stress."]}}, "thermal_conductivity": {"method": "Calculated by the harmonic theory of Allen and Feldman, in r²SCAN+rVV10 without spin, by our plane-wave PAW DFT code. That relaxed the cell's atoms again at its volume, to 0.003 eV/Å, and found its force constants by perturbation theory, at 500 eV and the k-point (¼, ¼, ¼). They were interpolated to 4×4×4 wavevectors, with the long-ranged forces of the Born charges. A mode's diffusivity sums its couplings to the others by the heat flux, and we gave that sum's delta function a Gaussian's standard deviation of 2.6 meV, which is four spacings of the lower half of the modes. The modes have Bose–Einstein statistics, and the structure is frozen at every temperature. Anharmonicity, the long free paths of sound waves, any electrons' heat and a film's interfaces are left out.", "known_error": "It failed its check, and can read far too low. For 17 films of silicon nitride, silicon and carbon at room temperature, it gave a median 0.7 of the measured value, and 0.4 to 1.0 for eight in ten. It told them apart no better than one constant does. Hydrogenated silicon came out at a third of the measured value, and a bulk diamond-like carbon at under a tenth. Three carbon films read 0.8 to 1.5 at room temperature, and 0.4 to 0.9 at 100 K.", "cautions": ["Some of these results are doubtful; see the notes after them."], "at_300_k_w_per_m_k": 2.17, "along_x_y_and_z_at_300_k_w_per_m_k": [2.04, 2.28, 2.19], "by_temperature_w_per_m_k": {"100 K": 0.476, "150 K": 0.938, "200 K": 1.41, "250 K": 1.82, "300 K": 2.17, "400 K": 2.68, "500 K": 3.0, "600 K": 3.21}, "notes_on_the_results": {"cautions": ["In this cell, halving or doubling the Gaussian changes the value at 300 K by 12%.", "In this cell, halving or doubling the Gaussian changes the value at 100 K by 37%."]}}, "dielectric_response": {"method": "Perturbation theory in r²SCAN+rVV10 by our DFT code, on a shifted 2×2×2 mesh, with the ions' part from the harmonic modes at Γ. One soft mode can dominate that part in a cell.", "known_error": "These weren't checked against measurements, and defect levels in a quenched cell's gap can inflate them. In 16 cells the electronic constant was a median 7% above that of a method in VASP, and the static one 11%.", "electronic_dielectric_constant": 11.8, "static_dielectric_constant": 17.9, "mean_born_charges_e": {"B": 1.36, "C": -1.43, "N": -2.27}}, "run_times": ["r²SCAN+rVV10 relaxation, perturbation theory with a field and Allen–Feldman sums in our DFT code (102 atoms): 326 s on 16 vCPUs (AMD EPYC)."]}